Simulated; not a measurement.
{"formula": "EuGdV2O8", "space_group": "I-4m2", "property": "magnetic ground state among collinear orders", "method": {"name": "r²SCAN", "program": "dft", "known_error": "On compounds whose moments are Eu's in our tests, it told rightly whether a magnet has a net moment or is an antiferromagnet in 40 of 65, gave a net moment to 25 of the 51 antiferromagnets, and gave moments to all 6 that have no magnetic order. Its competing phases and elements may have used any of our builds. Put on one zero, their energies agreed within 0.13 meV per atom in nine of ten, but about one magnetic run in fifty ended in another state."}, "notes": ["The moments are spins alone, and a site's is that within a sphere whose radius is about 0.4 of its atom's shortest bond.", "r²SCAN puts Eu's filled 4f levels too high, which narrows the gap of a compound of divalent Eu or closes it, and its volume can be 5% too small. It also binds trivalent Eu too weakly, by about 0.6 eV for each Eu atom beyond its usual error, in our test against measurement.", "Beside the open 4f shell of trivalent Ce, Eu or Yb, the gap in r²SCAN usually opens at the 4f levels, and was 4 to 8 times too narrow in our tests on five oxides."], "caution": "Some of these results are doubtful; see the notes after them.", "structure": {"cell": {"a": 7.226, "c": 6.356}, "sites": [["Eu", "2a", 0, 0, 0], ["Gd", "2c", 0, 0.5, 0.25], ["V", "2b", 0, 0, 0.5], ["V", "2d", 0, 0.5, 0.75], ["O", "8i", 0.1827, 0, 0.6705], ["O", "8i", 0.3183, 0, 0.078]], "relaxed_in": "r²SCAN", "starting_structure": "a guess, made by putting other elements into another crystal's structure, and relaxing or resizing it with learned potentials"}, "values": {"magnetic_order": "ferrimagnetic", "kind_of_order_is_decided_in_this_method": true, "net_moment_μB_per_formula_unit": 0.0, "site_moments_μB": {"Eu": [5.92, -5.92], "Gd": [6.88, -6.88]}, "list_of_orders": [{"order": "the ground state's order (spins opposed in 3/4 of the Eu–Gd pairs at 3.95 Å and half of the Gd–Gd pairs at 6.02 Å)", "energy_meV_per_magnetic_atom": -98}, {"order": "spins opposed in 5/8 of the Eu–Gd pairs at 3.95 Å and 3/4 of the Gd–Gd pairs at 6.02 Å", "energy_meV_per_magnetic_atom": -79}, {"order": "spins opposed in half of the Eu–Gd pairs at 3.95 Å and all of the Gd–Gd pairs at 6.02 Å", "energy_meV_per_magnetic_atom": -58}, {"order": "Eu opposed to Gd (spins opposed in all of the Eu–Gd pairs at 3.95 Å and none of the Gd–Gd pairs at 6.02 Å) with another filling of the orbitals", "energy_meV_per_magnetic_atom": -19.7}, {"order": "Eu opposed to Gd (spins opposed in all of the Eu–Gd pairs at 3.95 Å and none of the Gd–Gd pairs at 6.02 Å)", "energy_meV_per_magnetic_atom": 0}]}, "ground_state": {"method": "r²SCAN", "program": "dft", "energy_above_hull_meV_per_atom": 3}, "notes_on_the_results": {"notes": ["By their coarse meshes of k-points, the list's energies can be several meV off.", "Its Eu has a moment of about 6 μB, which marks it as trivalent, or nearly so. The real trivalent ion has no moment in its ground state, since its orbital moment, which is left out here, cancels its spin. r²SCAN also puts its one empty majority-spin 4f level at or just above the Fermi level, which closes any real gap or makes it far too narrow.", "Its opposed Eu and Gd moments are equal, as in an antiferromagnet, and it counts as ferrimagnetic only because the cell that was calculated lacks the symmetry that relates their sites in the structure that is given. Spins are opposed in 3/4 of the Eu–Gd pairs at 3.95 Å.", "This is the lowest state found from 13 collinear starts. The list's distances and energies, per Eu or Gd atom, are from rougher runs with fewer k-points, on the structure relaxed from parallel spins. With the full k-points, and relaxed only where that promised a gain, this state lies 82 meV per Eu or Gd atom below parallel spins. The list leaves out further states, from −18.8 up. In the list, the states at −19.7 and 0 are metals.", "In its magnetic order, a distortion shifts atoms by up to 0.02 Å, which is averaged out in the structure that is given. Before that averaging, Eu has 8 O at 2.34 to 2.51 Å."]}}